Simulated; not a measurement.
{"formula": "TmCoSn", "space_group": "Pnma", "property": "magnetic moments under pressure", "method": {"name": "r²SCAN, from cells of slightly less and more volume with the shape and atoms relaxed, at 0 K", "program": "our DFT code", "known_error": "In our tests of r²SCAN on three strongly magnetic metals, the net moment's fall with pressure was within 12% of the measured one in two of them, but three times too small in YFe₂, and in 29 crystals whose d ln m/d ln V was 1 or more, another meta-GGA found no magnetic order in half, and typically differed by a factor of two in the rest; none of those tests used our PAW files with 4f in the core."}, "notes": ["The values leave out spin–orbit coupling.", "The remaining notes are on the crystal's structure and ground state.", "Tm is calculated as trivalent, with its 4f electrons held in the core, so their moment and levels are left out. Its PAW file is pslibrary's, regenerated with an added f projector that was set by agreement with VASP.", "r²SCAN puts the magnetic metals Cr, Fe and Co too low in energy beside many of their compounds, so one that has been made can seem unstable, most of all where that element is among its competing phases.", "The ground state's values with spin–orbit coupling are our DFT code's without it, plus the changes that VASP finds in r²SCAN, since our DFT code can't add it with our PAW files that hold 4f electrons in the core.", "r²SCAN can give a metal moments that are too large, or that the real one lacks, and can choose the wrong order."], "caution": "The crystal's structure or ground state is in some doubt; see the notes after the results.", "structure": {"cell": {"a": 7.197, "b": 4.545, "c": 7.403}, "sites": [["Tm", "4c", 0.0227, 0.25, 0.2146], ["Co", "4c", 0.3418, 0.25, 0.9345], ["Sn", "4c", 0.2118, 0.25, 0.6024]], "relaxed_in": "r²SCAN", "starting_structure": "a calculated one from the Materials Project"}, "values": {"log_moment_slope_with_log_volume": 1.44, "hydrostatic_bulk_modulus_GPa": 79.1}, "ground_state": {"method": "r²SCAN", "program": "our DFT code", "energy_above_hull_meV_per_atom": 14, "magnetic_order_without_4f_moments": "antiferromagnetic"}, "notes_on_the_results": {"notes": ["With 2% less and more volume (steps of 0.02 in ln V), and the shape and atoms relaxed, in the same magnetic order, the pressure changes by +1.63 and −1.53 GPa, which is a bulk modulus of 79.1 GPa. Each 1% of volume changes a by 0.39%, b by 0.23% and c by 0.38%.", "The integral of the spin density's size, which is 0.63 μB per atom, changes by −3.14% when squeezed and by +2.63% when stretched, so d ln m/d ln V is 1.44.", "The remaining notes are on the crystal's structure and ground state.", "Learned potentials relaxed some other structures of this formula and put them higher, and DFT didn't calculate them, so one may still be lower.", "A non-collinear magnetic order, of which none was calculated, is likely to be lower."]}, "run_times": {"this_property": ["Our DFT code, r²SCAN relaxation in a fixed cell, 6 runs (12 atoms, 350 k-points, spin-polarised): from 50 s (2 steps) to 1.8 min (4 steps) on 16 vCPUs (AMD EPYC), summing to 7.0 min."]}}